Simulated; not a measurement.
{"formula": "Ba3La2YTe6", "space_group": "C2/m", "property": "electric field gradients and quadrupole couplings", "method": {"name": "r²SCAN+rVV10", "program": "dft", "known_error": "In our tests on 74 crystals, 83 quadrupole couplings of various elements lay typically 10% from the measured ones, and within 25% four times in five, though small ones can be far off."}, "notes": ["The gradients are for atoms at rest. Vzz is the tensor's principal value of largest size. A coupling is the size of eQVzz/h, for the isotope's tabulated quadrupole moment Q (Stone, IAEA, INDC(NDS)-0833, 2021). A site's number counts its element's sites in the structure's order.", "Spin–orbit coupling is left out, which can move the gradients at and beside Te. In our tests it moved some heavy elements' by next to nothing, and Bi's in Bi₂Se₃ by over half."], "values": {"sites": {"Ba1": {"Vzz_1e21_V_per_m2": -3.14, "asymmetry": 0.78, "isotope": "137Ba", "quadrupole_coupling_size_MHz": 17.9, "highest_NQR_line_MHz": 9.81}, "Ba2": {"Vzz_1e21_V_per_m2": -2.7, "asymmetry": 0.19, "isotope": "137Ba", "quadrupole_coupling_size_MHz": 15.4, "highest_NQR_line_MHz": 7.74}, "La": {"Vzz_1e21_V_per_m2": 0.87, "asymmetry": 0.28, "Vzz_axis": "at 65° to its shortest bond (to Te)", "isotope": "139La", "quadrupole_coupling_size_MHz": 4.35, "highest_NQR_line_MHz": 0.925}, "Y": {"Vzz_1e21_V_per_m2": 0.26, "asymmetry": 0.77}, "Te1": {"Vzz_1e21_V_per_m2": 4.04, "asymmetry": 0.16}, "Te2": {"Vzz_1e21_V_per_m2": 3.78, "asymmetry": 0.17}}}, "structure": {"cell": {"a": 8.052, "b": 13.949, "c": 8.29, "beta": 108.9}, "sites": [["Ba", "2a", 0, 0, 0], ["Ba", "4g", 0, 0.3294, 0], ["La", "4h", 0, 0.1655, 0.5], ["Y", "2d", 0, 0.5, 0.5], ["Te", "4i", 0.2537, 0, 0.7283], ["Te", "8j", 0.2359, 0.3383, 0.7243]], "relaxed_in": "r²SCAN+rVV10", "starting_structure": "a calculated one from the Alexandria database"}, "ground_state": {"method": "r²SCAN+rVV10", "program": "dft", "energy_above_hull_meV_per_atom": 31, "magnetic_order": "none"}, "notes_on_the_results": {"notes": ["At Ba1, Ba2, Y, Te1 and Te2, a coarser mesh of k-points may change the gradient by up to a quarter, or by 0.04 × 10²¹ V/m² where it is small."]}, "run_times": {"this_property": ["r²SCAN+rVV10 single point with electric field gradients, 2 runs (12 atoms): 23 s (6×6×6 k-mesh) and 42 s (8×8×8 k-mesh) on 16 vCPUs (AMD EPYC)."]}}